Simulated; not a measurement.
{"material": "amorphous Si₀.₆Mg₀.₄O₁.₁₆N₀.₂₉ on monolayer MoS₂", "family": "amorphous insulators on monolayer channels", "design": {"channel": "MoS2", "host": "Si", "guest": "Mg", "share": 0.4, "nitrogen": 0.2}, "what": "one periodic stack of amorphous Si₀.₆Mg₀.₄O₁.₁₆N₀.₂₉ and monolayer MoS₂, with two interfaces", "formula": "Mg22Mo12H8N16O68S24Si33", "method": "A stack is periodic, with one perfect trigonal prismatic sheet of 12 formula units between the two faces of a film of the insulator. The film was melted and quenched alone by the learned potential PET-MAD, with every mass set to 25 u, and four hydrogens on each face, which extra anions balance (two H₂O in an oxide). Restraints kept it within 21 Å, the anions apart, and each hydrogen on an anion near its face. That potential, with D3's dispersion, laid the sheet on the film and set the stack's height. Then r²SCAN+rVV10 relaxed its atoms for up to about eight steps at Γ, and r²SCAN at one other k-point lined up the sheet and the film's middle by the potentials at their atoms. The insulator's edges are medians over 6 cells of the glass alone, which PET-MAD quenched and r²SCAN relaxed. They are from PBE0 with 1/ε∞ of exact exchange, in one snapshot of PET-MAD's zero-point and 300 K vibrations. The sheet is cut from the 2H crystal, as r²SCAN+rVV10 relaxes that. Its edges are the free sheet's in HSE06, each moved as spin–orbit coupling moves r²SCAN's. The code is our DFT code, but for the crystal, the spin–orbit shifts and the glass's ε∞, which are VASP's.", "check_against_measurements": {"summary": "This method failed its check, against 20 barriers for holes by photoemission on MoS₂ and WS₂ of one or more layers. A change of insulator was 1.31 eV off (root mean square), where 0.5 was allowed and predicting no change gives 1.28. The values were 1.0 eV off, and the worst, one each of TiO₂ and ZnO, 2.5 eV. Three changes of channel on silica were 0.95 eV off, against 0.57. Six conduction edges by internal photoemission were from 0.4 eV too low to 1.4 eV too high. These figures are from before hydrogen was tethered to the anions in the melt. The channel's gap, which the barrier for electrons subtracts, is unchecked, as are the density, the permittivity and the bonds.", "properties": {}}, "caveats": ["The barriers rest on the dipoles of the film's faces, which the potential and the assumed amount of hydrogen set, and the standard errors leave that out. The potential feels no long-range field, and nothing keeps a film unpolarised. So a stack's barriers are for the film's middle, between faces whose own can differ by 2 eV. An insulator that is grown on a sheet may meet it quite differently, and its screening of the sheet's gap isn't included.", "A stack has a gap if r²SCAN gives it over 0.3 eV at its one k-point. The others are averaged in, and the mean is unsound if they are the majority.", "By our own rule, a cell is partly crystallised if its cations' strongest Bragg peak is over half a perfect crystal's. Glassy ones have 0.15 to 0.4 of it, and some lie between.", "The hybrid's gaps of these glasses can miss those of real films by about 2 eV either way. Silica's is 9.9 eV against a measured 8.9 (Afanas'ev and Stesmans, 2000).", "The quick quench leaves defects in some films, such as molecules of water, or silicon with under four anions."], "against_photoemission": "This very pair wasn't compared. In the check's SiO₂ on monolayer MoS₂, the insulator's conduction edge over the channel's valence edge is 1.41 eV above one group's measured value. In the check's SiO₂ on multilayer MoS₂, the insulator's conduction edge over the channel's valence edge is 0.97 eV above one group's measured value. Nitrogen moves the valence edge, and this design may miss by another amount.", "this_stack": {"electron_barrier_ev": 0.303, "hole_barrier_ev": 4.051, "r2scan_gap_at_one_k_point_ev": 0.013}, "mean_of_all_stacks": {"electron_barrier_ev": 2.401, "hole_barrier_ev": 1.954, "percent_with_a_gap": 93.75}, "partly_crystallised": false, "strongest_bragg_peak_of_the_cations": 0.239, "closest_pair_across_without_hydrogen": {"atoms": "S–O", "angstrom": 3.08}, "hydrogens_on_no_anion": 0, "oxygens_with_two_or_more_hydrogens": 1, "silicons_with_under_four_anions": 3, "quench_ps": 15.3, "structure_from_learned_potential": {"lattice_angstrom": [[11.0, 0.0, 0.0], [-5.5, 9.526, 0.0], [0.0, 0.0, 27.021]], "sites_fractional": [["Mo", 0.1723, 0.6655, 0.0587], ["S", 0.8393, 0.3324, 0.0015], ["S", 0.8397, 0.3337, 0.1168], ["Mo", 0.3376, 0.9978, 0.0591], ["S", 0.0055, 0.6657, 0.0011], ["S", 0.0055, 0.6661, 0.1161], ["Mo", 0.1721, 0.1657, 0.0586], ["S", 0.839, 0.8326, 0.0012], ["S", 0.8391, 0.8326, 0.1163], ["Mo", 0.3387, 0.4992, 0.0588], ["S", 0.0053, 0.1661, 0.0012], ["S", 0.0057, 0.1659, 0.1163], ["Mo", 0.5058, 0.8322, 0.0589], ["S", 0.1709, 0.498, 0.0017], ["S", 0.1722, 0.4998, 0.1163], ["Mo", 0.5064, 0.3345, 0.059], ["S", 0.1719, 0.9988, 0.0012], ["S", 0.1715, 0.9993, 0.1163], ["Mo", 0.6725, 0.6659, 0.0589], ["S", 0.3391, 0.3327, 0.0012], ["S", 0.339, 0.3323, 0.1158], ["Mo", 0.8388, 0.9988, 0.0588], ["S", 0.5062, 0.666, 0.0014], ["S", 0.5059, 0.666, 0.1164], ["Mo", 0.675, 0.1659, 0.0595], ["S", 0.3393, 0.8327, 0.0014], ["S", 0.3388, 0.832, 0.1164], ["Mo", 0.8389, 0.4989, 0.0588], ["S", 0.5078, 0.1665, 0.0032], ["S", 0.5058, 0.1663, 0.1161], ["Mo", 0.0054, 0.8324, 0.0587], ["S", 0.6727, 0.4997, 0.0012], ["S", 0.6732, 0.5004, 0.1165], ["Mo", 0.0054, 0.3325, 0.0592], ["S", 0.6726, 0.9991, 0.0014], ["S", 0.6727, 0.9985, 0.1166], ["Si", 0.3997, 0.4459, 0.6825], ["O", 0.7247, 0.109, 0.6908], ["N", 0.2763, 0.3867, 0.2278], ["O", 0.7743, 0.6002, 0.7938], ["O", 0.474, 0.3921, 0.6434], ["O", 0.5912, 0.0515, 0.5431], ["Si", 0.6848, 0.1045, 0.8143], ["O", 0.9901, 0.0601, 0.5196], ["N", 0.7334, 0.8745, 0.2914], ["Mg", 0.4789, 0.2232, 0.6573], ["O", 0.36, 0.6861, 0.5163], ["N", 0.3361, 0.4472, 0.5509], ["O", 0.3352, 0.9688, 0.8252], ["O", 0.2255, 0.4924, 0.7757], ["Mg", 0.3299, 0.5165, 0.4763], ["O", 0.3868, 0.4311, 0.8336], ["N", 0.967, 0.3256, 0.6485], ["Si", 0.8345, 0.0951, 0.4019], ["O", 0.4865, 0.2469, 0.815], ["Si", 0.9907, 0.3786, 0.459], ["Si", 0.8279, 0.958, 0.4995], ["O", 0.3136, 0.96, 0.3824], ["Mg", 0.7137, 0.1536, 0.4863], ["Si", 0.6407, 0.9568, 0.3079], ["Mg", 0.1335, 0.2683, 0.5387], ["N", 0.8291, 0.5974, 0.447], ["Mg", 0.5141, 0.4359, 0.5662], ["Mg", 0.6823, 0.7029, 0.7789], ["O", 0.2214, 0.8401, 0.634], ["O", 0.457, 0.3213, 0.4449], ["O", 0.5863, 0.5949, 0.4663], ["N", 0.683, 0.2675, 0.6174], ["Mg", 0.1825, 0.9809, 0.7961], ["Si", 0.2416, 0.966, 0.4343], ["O", 0.8414, 0.4844, 0.3612], ["Si", 0.8704, 0.3602, 0.7629], ["Si", 0.0643, 0.503, 0.6406], ["O", 0.3395, 0.0035, 0.2884], ["Si", 0.7639, 0.5626, 0.3862], ["O", 0.9064, 0.271, 0.4113], ["O", 0.225, 0.1761, 0.7973], ["O", 0.1467, 0.9568, 0.7273], ["O", 0.0408, 0.2529, 0.848], ["O", 0.9504, 0.9015, 0.6541], ["O", 0.4133, 0.0912, 0.5972], ["Mg", 0.7433, 0.2827, 0.3652], ["O", 0.9849, 0.6145, 0.5237], ["O", 0.9529, 0.2787, 0.753], ["Si", 0.5321, 0.4763, 0.4197], ["Si", 0.5572, 0.019, 0.7105], ["O", 0.3663, 0.0588, 0.4744], ["O", 0.4004, 0.2637, 0.2724], ["Si", 0.5261, 0.7626, 0.6544], ["O", 0.6094, 0.1924, 0.4342], ["Mg", 0.1137, 0.2668, 0.777], ["O", 0.8751, 0.3345, 0.503], ["Si", 0.3844, 0.3051, 0.7981], ["Si", 0.932, 0.6489, 0.7802], ["O", 0.1393, 0.9219, 0.5623], ["Mg", 0.5373, 0.8567, 0.5402], ["Si", 0.2856, 0.4348, 0.3576], ["O", 0.5739, 0.9934, 0.7699], ["N", 0.106, 0.9825, 0.3341], ["O", 0.1251, 0.37, 0.4773], ["Si", 0.5039, 0.2181, 0.4709], ["O", 0.573, 0.5373, 0.2449], ["Si", 0.3274, 0.5893, 0.5666], ["O", 0.5742, 0.1783, 0.238], ["O", 0.2494, 0.7438, 0.762], ["O", 0.1348, 0.7493, 0.3251], ["N", 0.415, 0.4167, 0.7453], ["O", 0.5817, 0.0839, 0.8603], ["Mg", 0.9016, 0.9884, 0.5938], ["O", 0.799, 0.0574, 0.8158], ["Mg", 0.0598, 0.9335, 0.4997], ["O", 0.3809, 0.1322, 0.9017], ["O", 0.4979, 0.691, 0.7919], ["O", 0.5598, 0.207, 0.3331], ["Mg", 0.4067, 0.8378, 0.8053], ["N", 0.3247, 0.636, 0.9035], ["Mg", 0.6246, 0.6538, 0.3016], ["Si", 0.0766, 0.2545, 0.6572], ["Si", 0.2469, 0.9825, 0.6077], ["O", 0.3921, 0.4948, 0.4081], ["O", 0.959, 0.5597, 0.6237], ["Si", 0.4693, 0.1658, 0.2824], ["O", 0.6967, 0.8466, 0.647], ["Si", 0.0938, 0.0244, 0.687], ["O", 0.1819, 0.5655, 0.5957], ["O", 0.4564, 0.7253, 0.5998], ["N", 0.575, 0.2855, 0.5278], ["O", 0.2355, 0.3878, 0.6658], ["Mg", 0.8974, 0.8819, 0.3305], ["Si", 0.2115, 0.9141, 0.3271], ["O", 0.7377, 0.2648, 0.7974], ["Si", 0.1203, 0.1008, 0.3751], ["O", 0.4703, 0.0947, 0.7046], ["Mg", 0.8518, 0.0641, 0.7421], ["N", 0.7663, 0.0182, 0.4566], ["O", 0.7928, 0.8616, 0.7358], ["O", 0.7741, 0.6882, 0.3519], ["O", 0.7158, 0.5763, 0.5441], ["O", 0.8008, 0.3728, 0.7078], ["O", 0.4119, 0.4896, 0.316], ["Mg", 0.5153, 0.0465, 0.3758], ["Mg", 0.0646, 0.5747, 0.3571], ["O", 0.1362, 0.5739, 0.694], ["N", 0.0469, 0.1415, 0.7054], ["O", 0.222, 0.0848, 0.6456], ["N", 0.7112, 0.0654, 0.3587], ["Si", 0.1477, 0.5783, 0.7553], ["O", 0.4869, 0.8664, 0.6838], ["Si", 0.7937, 0.8017, 0.6811], ["O", 0.9743, 0.6959, 0.7234], ["Si", 0.4479, 0.1118, 0.8521], ["Mg", 0.1776, 0.8038, 0.7036], ["Si", 0.0017, 0.6496, 0.4651], ["O", 0.0338, 0.787, 0.8176], ["Si", 0.4208, 0.4171, 0.2602], ["N", 0.9872, 0.5232, 0.7845], ["Mg", 0.0979, 0.717, 0.5783], ["Mg", 0.8393, 0.5576, 0.6779], ["O", 0.9514, 0.0561, 0.3814], ["O", 0.8441, 0.8181, 0.4868], ["O", 0.7268, 0.6388, 0.6769], ["N", 0.1176, 0.817, 0.4565], ["O", 0.7352, 0.9104, 0.5495], ["Si", 0.571, 0.17, 0.5707], ["N", 0.3484, 0.7156, 0.8751], ["O", 0.0412, 0.5386, 0.4368], ["O", 0.1684, 0.0678, 0.4299], ["O", 0.2108, 0.2652, 0.363], ["Si", 0.389, 0.527, 0.7864], ["O", 0.4646, 0.617, 0.6838], ["Si", 0.7909, 0.2642, 0.6608], ["O", 0.0568, 0.179, 0.6042], ["O", 0.1812, 0.4918, 0.3563], ["Si", 0.7433, 0.6449, 0.4896], ["Mg", 0.8052, 0.4453, 0.5459], ["H", 0.732, 0.8688, 0.2535], ["H", 0.2761, 0.463, 0.2072], ["H", 0.2146, 0.292, 0.2124], ["H", 0.5446, 0.1715, 0.2041], ["H", 0.0269, 0.7619, 0.8521], ["H", 0.0812, 0.2412, 0.878], ["H", 0.9428, 0.1729, 0.8453], ["H", 0.4359, 0.1722, 0.9316]]}, "structure_after_r2scan": {"lattice_angstrom": [[11.0, 0.0, 0.0], [-5.5, 9.526, 0.0], [0.0, 0.0, 27.021]], "sites_fractional": [["Mo", 0.1949, 0.6703, 0.065], ["S", 0.8624, 0.3362, 0.0072], ["S", 0.8618, 0.3365, 0.1228], ["Mo", 0.3589, 0.0006, 0.0651], ["S", 0.0284, 0.6698, 0.0073], ["S", 0.028, 0.6692, 0.1226], ["Mo", 0.1958, 0.1696, 0.0649], ["S", 0.8618, 0.836, 0.0076], ["S", 0.8613, 0.8357, 0.1227], ["Mo", 0.3629, 0.5034, 0.065], ["S", 0.0286, 0.1696, 0.0074], ["S", 0.029, 0.1694, 0.1226], ["Mo", 0.5286, 0.8362, 0.0649], ["S", 0.1942, 0.5022, 0.0079], ["S", 0.1952, 0.5033, 0.1224], ["Mo", 0.5291, 0.3385, 0.0646], ["S", 0.1939, 0.0023, 0.0073], ["S", 0.1947, 0.003, 0.1229], ["Mo", 0.694, 0.6689, 0.065], ["S", 0.3617, 0.3369, 0.0071], ["S", 0.3632, 0.3365, 0.1221], ["Mo", 0.8618, 0.0029, 0.0651], ["S", 0.5286, 0.6699, 0.0074], ["S", 0.5284, 0.6699, 0.1227], ["Mo", 0.6978, 0.1695, 0.065], ["S", 0.3617, 0.8361, 0.0073], ["S", 0.3617, 0.8359, 0.1227], ["Mo", 0.8618, 0.5026, 0.0648], ["S", 0.5288, 0.1689, 0.0085], ["S", 0.5284, 0.1696, 0.1214], ["Mo", 0.0291, 0.8364, 0.0652], ["S", 0.6958, 0.5037, 0.0071], ["S", 0.6955, 0.5031, 0.1225], ["Mo", 0.0273, 0.3355, 0.0652], ["S", 0.6957, 0.0024, 0.0073], ["S", 0.6953, 0.0024, 0.1228], ["Si", 0.3926, 0.445, 0.6813], ["O", 0.7163, 0.1086, 0.6906], ["N", 0.2517, 0.3723, 0.2333], ["O", 0.7665, 0.6016, 0.7913], ["O", 0.4666, 0.3907, 0.6423], ["O", 0.5847, 0.0491, 0.5418], ["Si", 0.677, 0.1024, 0.8124], ["O", 0.9853, 0.0616, 0.5167], ["N", 0.7283, 0.8712, 0.2878], ["Mg", 0.4709, 0.2216, 0.6561], ["O", 0.3515, 0.6855, 0.5153], ["N", 0.3308, 0.4468, 0.5486], ["O", 0.3253, 0.9745, 0.8292], ["O", 0.2212, 0.4966, 0.7748], ["Mg", 0.3227, 0.5179, 0.4743], ["O", 0.3798, 0.432, 0.832], ["N", 0.9608, 0.3263, 0.6475], ["Si", 0.8301, 0.0924, 0.399], ["O", 0.4792, 0.2483, 0.8151], ["Si", 0.9853, 0.376, 0.4562], ["Si", 0.8233, 0.9575, 0.4971], ["O", 0.3078, 0.9561, 0.38], ["Mg", 0.7074, 0.1493, 0.4847], ["Si", 0.6332, 0.9506, 0.3058], ["Mg", 0.1283, 0.2682, 0.537], ["N", 0.8259, 0.5982, 0.444], ["Mg", 0.509, 0.437, 0.5645], ["Mg", 0.686, 0.7192, 0.7837], ["O", 0.2152, 0.841, 0.632], ["O", 0.4543, 0.3197, 0.4419], ["O", 0.5842, 0.5959, 0.4629], ["N", 0.6751, 0.2652, 0.6163], ["Mg", 0.1746, 0.9819, 0.7961], ["Si", 0.2372, 0.9628, 0.432], ["O", 0.8354, 0.4801, 0.3587], ["Si", 0.8644, 0.3604, 0.7613], ["Si", 0.0595, 0.504, 0.6398], ["O", 0.3363, 0.9991, 0.2863], ["Si", 0.7605, 0.5613, 0.3833], ["O", 0.9029, 0.2686, 0.4082], ["O", 0.2175, 0.1766, 0.7966], ["O", 0.1415, 0.9586, 0.7267], ["O", 0.0361, 0.2516, 0.8462], ["O", 0.9451, 0.9025, 0.6529], ["O", 0.4059, 0.094, 0.5945], ["Mg", 0.7352, 0.278, 0.3636], ["O", 0.9788, 0.6113, 0.5215], ["O", 0.9482, 0.2801, 0.7514], ["Si", 0.5272, 0.4754, 0.4173], ["Si", 0.5479, 0.0167, 0.7095], ["O", 0.3617, 0.0577, 0.4718], ["O", 0.3938, 0.2577, 0.2696], ["Si", 0.5196, 0.7615, 0.6537], ["O", 0.6052, 0.1889, 0.4317], ["Mg", 0.1101, 0.2703, 0.7752], ["O", 0.8683, 0.3318, 0.4996], ["Si", 0.3769, 0.3053, 0.7972], ["Si", 0.9243, 0.6493, 0.7781], ["O", 0.1321, 0.9222, 0.5601], ["Mg", 0.5311, 0.8542, 0.5386], ["Si", 0.2804, 0.4303, 0.3557], ["O", 0.5615, 0.991, 0.7692], ["N", 0.1024, 0.9795, 0.3317], ["O", 0.1196, 0.3681, 0.4747], ["Si", 0.5005, 0.2162, 0.4683], ["O", 0.5566, 0.5304, 0.2405], ["Si", 0.3219, 0.5882, 0.5654], ["O", 0.5755, 0.1768, 0.2383], ["O", 0.242, 0.7474, 0.7623], ["O", 0.1298, 0.7455, 0.3226], ["N", 0.4043, 0.4139, 0.744], ["O", 0.5757, 0.0822, 0.8587], ["Mg", 0.8958, 0.9888, 0.592], ["O", 0.7904, 0.0538, 0.8132], ["Mg", 0.057, 0.9358, 0.4969], ["O", 0.4041, 0.1578, 0.9054], ["O", 0.4957, 0.6924, 0.7909], ["O", 0.5513, 0.2045, 0.3322], ["Mg", 0.3936, 0.8438, 0.8085], ["N", 0.3399, 0.6459, 0.9056], ["Mg", 0.6188, 0.6492, 0.2967], ["Si", 0.0704, 0.2548, 0.6557], ["Si", 0.24, 0.9832, 0.6056], ["O", 0.3861, 0.4926, 0.4063], ["O", 0.9557, 0.5618, 0.6226], ["Si", 0.465, 0.1624, 0.2805], ["O", 0.6904, 0.8488, 0.6467], ["Si", 0.0878, 0.0246, 0.6859], ["O", 0.1768, 0.5652, 0.5947], ["O", 0.4521, 0.7238, 0.5985], ["N", 0.5719, 0.2832, 0.525], ["O", 0.2291, 0.3892, 0.664], ["Mg", 0.8938, 0.8793, 0.3257], ["Si", 0.2074, 0.9105, 0.3246], ["O", 0.7308, 0.2626, 0.7952], ["Si", 0.1145, 0.0963, 0.3729], ["O", 0.4586, 0.09, 0.7029], ["Mg", 0.8472, 0.0658, 0.7401], ["N", 0.7601, 0.0153, 0.4536], ["O", 0.7915, 0.8632, 0.7349], ["O", 0.7698, 0.6843, 0.3476], ["O", 0.7113, 0.5752, 0.541], ["O", 0.7946, 0.3731, 0.7061], ["O", 0.4088, 0.4834, 0.3152], ["Mg", 0.509, 0.0396, 0.3723], ["Mg", 0.0589, 0.57, 0.3538], ["O", 0.1331, 0.5774, 0.693], ["N", 0.0424, 0.143, 0.704], ["O", 0.2155, 0.0845, 0.6442], ["N", 0.7083, 0.0637, 0.3554], ["Si", 0.142, 0.5816, 0.7546], ["O", 0.4783, 0.864, 0.6829], ["Si", 0.7881, 0.8018, 0.6799], ["O", 0.9688, 0.6974, 0.7215], ["Si", 0.446, 0.1181, 0.854], ["Mg", 0.1743, 0.8071, 0.7022], ["Si", 0.9979, 0.6479, 0.463], ["O", 0.0256, 0.787, 0.8161], ["Si", 0.4078, 0.409, 0.2584], ["N", 0.9798, 0.5239, 0.7826], ["Mg", 0.0919, 0.7166, 0.5762], ["Mg", 0.8332, 0.5584, 0.6758], ["O", 0.9458, 0.0519, 0.3784], ["O", 0.8409, 0.8182, 0.4847], ["O", 0.7211, 0.6396, 0.6728], ["N", 0.1146, 0.8148, 0.455], ["O", 0.7302, 0.9094, 0.5472], ["Si", 0.5648, 0.1685, 0.5689], ["N", 0.3534, 0.7206, 0.8759], ["O", 0.0352, 0.5359, 0.434], ["O", 0.1621, 0.0633, 0.4277], ["O", 0.2057, 0.2612, 0.3618], ["Si", 0.3854, 0.5295, 0.7849], ["O", 0.4574, 0.6159, 0.6829], ["Si", 0.7841, 0.2632, 0.6595], ["O", 0.0505, 0.1791, 0.6026], ["O", 0.1772, 0.4888, 0.3541], ["Si", 0.7401, 0.6453, 0.4868], ["Mg", 0.7982, 0.4429, 0.5422], ["H", 0.7223, 0.8655, 0.2499], ["H", 0.2423, 0.4486, 0.2159], ["H", 0.197, 0.2813, 0.2145], ["H", 0.5528, 0.1722, 0.2035], ["H", 0.0154, 0.7619, 0.8507], ["H", 0.0812, 0.2468, 0.8761], ["H", 0.9385, 0.1725, 0.8456], ["H", 0.4471, 0.1573, 0.937]]}, "definitions": "The barrier for holes is the channel's valence edge less the insulator's, and that for electrons is the insulator's conduction edge less the channel's. By our own rule, the glass's valence edge passes over one filled level for every 20 anions, which in oxides usually puts it 0.2 to 0.7 eV under the highest, and with nitrogen can put it further. Its conduction edge passes over up to as many empty levels that are spread over fewer than ten atoms.", "run_times": ["r²SCAN and HSE06 on the channel in our DFT code, 2 runs (3 to 12 atoms): 8 to 30 s each on 16 vCPUs (AMD EPYC, Intel Xeon).", "melt, quench and vibrations of the glass with PET-MAD, 6 runs (123 atoms): 1,501 to 3,233 s each on 4 vCPUs (AMD EPYC, Intel Xeon).", "r²SCAN relaxation of the glass in our DFT code, 6 runs (123 atoms): 155 to 397 s each on 16 vCPUs (AMD EPYC).", "levels of the glass in our DFT code, once with HSE06 and twice with dielectric-dependent PBE0, 6 runs (123 atoms): 202 to 464 s each on 16 vCPUs (AMD EPYC, Intel Xeon).", "melt and quench of the film with PET-MAD, 16 runs (147 atoms): 1,793 to 3,289 s each on 4 vCPUs (AMD EPYC).", "relaxation of the sheet on the film with PET-MAD and D3, 16 runs (183 atoms): 281 to 865 s each on 4 vCPUs (AMD EPYC, Intel Xeon).", "r²SCAN+rVV10 relaxation of the stack in our DFT code, 16 runs (183 atoms): 48 to 114 s each on 16 vCPUs (AMD EPYC)."]}